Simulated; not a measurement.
{"formula": "CsPbCl3", "space_group": "Pm-3m", "property": "Seebeck coefficient against doping and temperature", "of": {"carriers": "holes"}, "method": {"name": "Boltzmann equation at a constant relaxation time, on HSE06's bands with spin–orbit coupling, as our own script fitted them to its levels and r²SCAN's", "program": "The DFT code and BoltzTraP2 26.3.1", "known_error": "In our only tests with gaps over 1 eV in r²SCAN, on three oxides and TiCoSb, whose gaps reach 2.2 eV, it fell short of all 14 measured coefficients, typically by a third."}, "notes": ["BoltzTraP2 interpolated the bands from 43 k-points that symmetry leaves distinct, and misses further points near the edges by about 1 meV.", "Each mass is that of one parabolic band with as many holes and the same conductivity or Seebeck coefficient.", "While one sign of carrier conducts, the coefficient depends on how the relaxation time changes with energy, and not on its length. The second set of values has scattering in proportion to the density of states, which in doped crystals missed measurements by more, nearly always falling short, and sometimes had the wrong sign.", "The highest power factor is sought among the dopings of 10¹⁷ to 10²¹ per cm³ that give the coefficient the carriers' own sign, and leave the Fermi level within 0.5 eV of the gap.", "Doping only moves the Fermi level in the static crystal's bands, which is crude at 10²¹ per cm³. Phonon drag and polarons are left out, and whether the crystal can be so doped or so heated isn't calculated.", "The remaining notes are on the crystal's structure and ground state.", "A real form can lie above another if it is made at high pressure or temperature. DFT can also misrank two forms, as r²SCAN puts rutile above anatase, and hcp Co above bcc.", "Without spin–orbit coupling, the gap in r²SCAN+rVV10 of a halide of Tl or Pb is typically about 10% too narrow.", "With spin–orbit coupling a gap in r²SCAN+rVV10 is usually too narrow, so it needn't be nearer the real one than the gap without."], "caution": "Some of these results are doubtful; see the notes after them.", "values": {"net_doping_per_cm3": [1e+18, 1e+19, 1e+20, 1e+21], "seebeck_coefficient_microvolt_per_K": {"300 K": [268, 104, 30, null], "600 K": [360, 177, 60, null], "900 K": [419, 230, 90, null]}, "seebeck_coefficient_with_scattering_by_density_of_states_microvolt_per_K": {"300 K": [216, 65, 7, null], "600 K": [302, 123, 17, null], "900 K": [354, 166, 31, null]}, "conductivity_over_relaxation_time_1e18_per_ohm_m_s": {"300 K": [0.16, 1.5, 10, null], "600 K": [0.14, 1.4, 10, null], "900 K": [0.13, 1.3, 9.9, null]}, "undoped_seebeck_coefficient_microvolt_per_K": {"900 K": 69}, "undoped_seebeck_coefficient_with_scattering_by_density_of_states_microvolt_per_K": {"900 K": 170}, "undoped_conductivity_over_relaxation_time_1e18_per_ohm_m_s": {"900 K": 0.00043}, "undoped_carriers_of_each_sign_per_cm3": {"900 K": 1800000000000000.0}, "fermi_level_below_the_valence_band_top_eV": {"300 K": [-0.01, 0.09, 0.36, null], "600 K": [-0.09, 0.06, 0.35, null], "900 K": [-0.18, 0.01, 0.33, null]}, "conductivity_mass_in_electron_masses": {"300 K": [0.18, 0.19, 0.27, null], "600 K": [0.2, 0.21, 0.27, null], "900 K": [0.22, 0.22, 0.28, null]}, "seebeck_mass_in_electron_masses": {"300 K": [0.17, 0.18, 0.21, null], "600 K": [0.18, 0.18, 0.22, null], "900 K": [0.19, 0.19, 0.23, null]}, "highest_power_factor_over_relaxation_time_1e10_W_per_m_K2_s": {"300 K": 1.6, "600 K": 4.4, "900 K": 8.2}, "doping_at_that_power_factor_per_cm3": {"300 K": 6e+18, "600 K": 2e+19, "900 K": 5e+19}, "seebeck_coefficient_at_that_power_factor_microvolt_per_K": {"300 K": 134, "600 K": 134, "900 K": 124}, "gap_of_these_bands_eV": 1.37}, "structure": {"cell": {"a": 5.627}, "sites": [["Cs", "1a", 0, 0, 0], ["Pb", "1b", 0.5, 0.5, 0.5], ["Cl", "3c", 0, 0.5, 0.5]], "relaxed_in": "r²SCAN+rVV10", "starting_structure": "a calculated one from the Materials Project"}, "ground_state": {"method": "r²SCAN+rVV10", "program": "dft", "energy_above_hull_meV_per_atom": 27, "magnetic_order": "none"}, "notes_on_the_results": {"notes": ["The bands are r²SCAN's, corrected by a fit to HSE06's own levels at 32 k-points. Near the edges the fit misses a point that is left out of it by about 1 meV, on average.", "The bands have a gap of 1.37 eV, against a gap of 1.07 eV in r²SCAN with spin–orbit coupling.", "Within 0.3 eV of their top, the valence bands have maxima at R (one valley). Valleys with a barrier of under 15 meV between them count as one.", "The undoped values hang on the gap, and the coefficient above all on the assumption that electrons and holes have the same relaxation time. At 900 K they hold only for a perfect crystal, since a real one's defects can outnumber so few carriers. At 300 and 600 K the gap is too wide for the sums to give them.", "A null Seebeck coefficient at one doping is where the Fermi level would lie over 0.5 eV beyond the gap, which wasn't calculated.", "The remaining notes are on the crystal's structure and ground state.", "Another structure of this formula, one built by analogy with a form of CsPbBr₃, in space group Pnma, lies 17 meV per atom below the crystal."]}, "run_times": {"this_property": ["r²SCAN single point, 2 runs (5 atoms): 5 s (54 k-points) and 6 s (256 k-points) on 4 vCPUs (AMD EPYC).", "r²SCAN single point with band energies, 2 runs (5 atoms, 54 k-points): 6 s (bands at 11 k-points) and 8 s (bands at 36 k-points) on 4 vCPUs (AMD EPYC).", "r²SCAN+SOC single point with band energies, 5 runs (5 atoms, 54 k-points): from 12 s (bands at 2 k-points) to 25 s (bands at 31 k-points) on 4 vCPUs (Intel Xeon), summing to 82 s.", "Gaussian-process model of a hybrid's correction to the bands, 2 runs: 2 s each on 4 vCPUs (AMD EPYC).", "HSE06+SOC single point with band energies (5 atoms, 32 k-points, bands at 26 k-points, light settings): 53 s on 16 vCPUs (Intel Xeon).", "BoltzTraP2, band interpolation and Boltzmann transport (5 atoms, 2 bands, 43 irreducible k-points): 7 s on 4 vCPUs (AMD EPYC).", "BoltzTraP2, band interpolation and search for valleys (5 atoms, 2 bands, 43 irreducible k-points): 8 s on 4 vCPUs (AMD EPYC).", "Together these used 23 vCPU-minutes."]}}